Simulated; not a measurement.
{"formula": "LaCu2In2", "space_group": "I4/mmm", "property": "electric field gradients and quadrupole couplings", "method": {"name": "r²SCAN", "program": "dft", "known_error": "In our tests on 74 crystals, 83 quadrupole couplings of various elements lay typically 10% from the measured ones, and within 25% four times in five, though small ones can be far off."}, "notes": ["The gradients are for atoms at rest. Vzz is the tensor's principal value of largest size. A coupling is the size of eQVzz/h, for the isotope's tabulated quadrupole moment Q (Stone, IAEA, INDC(NDS)-0833, 2021).", "Spin–orbit coupling is left out, which can move the gradients at and beside In. In our tests it moved some heavy elements' by next to nothing, and Bi's in Bi₂Se₃ by over half."], "caution": "Some of these results are doubtful; see the notes after them.", "structure": {"cell": {"a": 4.341, "c": 11.329}, "sites": [["La", "2a", 0, 0, 0], ["Cu", "4e", 0, 0, 0.3934], ["In", "4d", 0, 0.5, 0.25]], "relaxed_in": "r²SCAN", "starting_structure": "a calculated one from the Alexandria database"}, "values": {"sites": {"La": {"Vzz_1e21_V_per_m2": 7.69, "asymmetry": 0.0, "isotope": "139La", "quadrupole_coupling_size_MHz": 38.3, "highest_NQR_line_MHz": 8.21}, "Cu": {"Vzz_1e21_V_per_m2": -2.05, "asymmetry": 0.0, "Vzz_axis": "along c (towards a neighbouring Cu)", "isotope": "63Cu", "quadrupole_coupling_size_MHz": 10.9, "highest_NQR_line_MHz": 5.46}, "In": {"Vzz_1e21_V_per_m2": -8.18, "asymmetry": 0.0, "isotope": "115In", "quadrupole_coupling_size_MHz": 153, "highest_NQR_line_MHz": 25.4}}}, "ground_state": {"method": "r²SCAN", "program": "dft", "energy_above_hull_meV_per_atom": 30, "magnetic_order": "none"}, "notes_on_the_results": {"notes": ["By Löwdin's projections, Cu's d orbitals hold 9.73 electrons, and dxy + dx²−y² − (dxz + dyz)/2 − dz² is −0.03, with z along the axis of Vzz. These counts move charge from anions to cations, so they compare only between sites with like neighbours, and to about 0.03 electron. A positive imbalance makes Vzz more positive, but uneven p orbitals, which aren't counted, often outweigh it.", "At La and In, a coarser mesh of k-points may change the gradient by up to a quarter, or by 0.04 × 10²¹ V/m² where it is small."]}, "run_times": {"this_property": ["r²SCAN single point with electric field gradients, 2 runs (5 atoms): 18 s (1,728 k-points) and 31 s (4,000 k-points) on 4 vCPUs (AMD EPYC).", "r²SCAN single point (5 atoms, 864 k-points): 16 s on 4 vCPUs (AMD EPYC).", "Together these used 4.3 vCPU-minutes."]}}